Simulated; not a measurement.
{"formula": "MgZnSe2", "space_group": "P-4m2", "property": "lattice thermal conductivity", "of": {"temperature_K": 300}, "method": {"name": "the phonons' Boltzmann equation with three-phonon, four-phonon and isotope scattering, and wave-like tunnelling between branches, on forces from r²SCAN+rVV10", "program": "The DFT code, phono3py 4.13 and FourPhonon 1.3, with our own scripts for the force constants", "known_error": "In our test of r²SCAN near 300 K on 44 crystals that are bonded in three dimensions, it lay typically 13% above single crystals' measured values and 50% above polycrystals', and one in ten was off by a factor of 2."}, "notes": ["The conductivity is the ordered model's. Scattering by disorder is left out, so the disordered alloy's may be several times lower, above all where it mixes unlike masses.", "The conductivity is a mean over directions, for the perfect lattice as it is at 0 K, whether or not that survives to this temperature.", "The force constants were fitted to the forces in 128 randomly displaced supercells, with Born charges found by perturbation theory with r²SCAN.", "The strongest bonds set the cubic forces' share, which says little of a loosely held atom.", "The carriers' medians are weighted by the heat that each mode carries, and that of the free path needn't be the product of the other two. These medians follow whichever modes still carry the heat, so more scattering can raise them.", "Branches are counted from the lowest at each wavevector.", "The phonons' mesh has 3,757 wavevectors, and a listed mode's share of the heat is that of all its equivalent wavevectors together. The modes nearest Γ also stand for the longer waves that the mesh misses, so their shares, and those of the lowest frequencies, depend on the mesh. The four-phonon rates are sampled at random, so the lifetime and share of a mode that is scattered mostly that way can be far off.", "The grains' walls are taken to scatter every phonon.", "Wavevectors q are in the reciprocal axes of the conventional cell.", "The remaining notes are on the crystal's structure and ground state.", "The gap in r²SCAN+rVV10 is typically 20 to 30% too narrow, by our tests."], "caution": "The crystal's structure or ground state is in some doubt; see the notes after the results.", "structure": {"cell": {"a": 4.08, "c": 5.817}, "sites": [["Mg", "1a", 0, 0, 0], ["Zn", "1c", 0.5, 0.5, 0.5], ["Se", "2g", 0, 0.5, 0.2629]], "relaxed_in": "r²SCAN+rVV10", "starting_structure": "an ordered model of a disordered alloy, made by putting other elements into a structure from the Materials Project or the Crystallography Open Database and relaxing it with the learned potential PET-OMat"}, "values": {"conductivity_W_per_m_K": 15, "conductivity_by_axis_W_per_m_K": {"a": 16, "b": 16, "c": 14}, "isotopically_pure_conductivity_W_per_m_K": 16, "conductivity_in_100_nm_grains_W_per_m_K": 7.6, "lattice_thermal_diffusivity_mm2_per_s": 9.6, "isochoric_heat_capacity_MJ_per_m3_K": 1.59, "heat_carriers": {"median_free_path_nm": 100, "median_speed_km_per_s": 2.2, "median_lifetime_ps": 44, "percent_of_heat_capacity_that_carries_half_the_heat": 2.1}, "frequency_below_which_heat_is_carried_cm-1": {"50%": 47, "90%": 96}, "percent_of_heat_by_frequency_cm-1": {"0 to 20": 12, "20 to 40": 28, "40 to 60": 26, "60 to 80": 17, "80 to 100": 8, "100 to 120": 3, "120 to 140": 2, "over 140": 4}, "percent_of_heat_by_branch": {"1": 28, "2": 30, "3": 24, "4": 8, "5": 7, "6": 2, "7 to 12": 1}, "modes_that_carry_the_most_heat": [{"branch": 3, "at": "q = (1/17, 0, 0)", "equivalent_wavevectors": 4, "frequency_cm-1": 23, "speed_km_per_s": 4.6, "lifetime_ps": 240, "percent_of_heat": 3.0}, {"branch": 3, "at": "q = (1/17, 0, 1/13)", "equivalent_wavevectors": 8, "frequency_cm-1": 32, "speed_km_per_s": 4.8, "lifetime_ps": 86, "percent_of_heat": 1.9}, {"branch": 3, "at": "q = (1/17, 1/17, 1/13)", "equivalent_wavevectors": 8, "frequency_cm-1": 36, "speed_km_per_s": 4.3, "lifetime_ps": 120, "percent_of_heat": 1.8}, {"branch": 1, "at": "q = (0, 0, 1/13)", "equivalent_wavevectors": 2, "frequency_cm-1": 11, "speed_km_per_s": 2.5, "lifetime_ps": 1100, "percent_of_heat": 1.8}, {"branch": 2, "at": "q = (0, 0, 1/13)", "equivalent_wavevectors": 2, "frequency_cm-1": 11, "speed_km_per_s": 2.5, "lifetime_ps": 1100, "percent_of_heat": 1.8}, {"branch": 2, "at": "q = (1/17, 0, 1/13)", "equivalent_wavevectors": 8, "frequency_cm-1": 14, "speed_km_per_s": 2.2, "lifetime_ps": 320, "percent_of_heat": 1.5}, {"branch": 2, "at": "q = (1/17, 0, 0)", "equivalent_wavevectors": 4, "frequency_cm-1": 13, "speed_km_per_s": 2.8, "lifetime_ps": 280, "percent_of_heat": 1.3}, {"branch": 3, "at": "q = (1/17, 1/17, 0)", "equivalent_wavevectors": 4, "frequency_cm-1": 28, "speed_km_per_s": 4.1, "lifetime_ps": 150, "percent_of_heat": 1.2}], "heat_capacity_weighted_anharmonic_linewidth_percent_of_frequency": 0.74, "cubic_forces_at_classical_thermal_displacements_percent_of_harmonic": 21, "four_phonon_percent_of_heat_carrying_phonons_scattering": 18, "tunnelling_percent_of_conductivity": 0}, "ground_state": {"method": "r²SCAN+rVV10", "program": "dft", "energy_above_hull_meV_per_atom": 30, "magnetic_order": "none"}, "notes_on_the_results": {"notes": ["The conductivity would be 24% higher without four-phonon scattering, and 2% lower in the relaxation-time approximation.", "Our own correction for the longest sound waves, which phono3py's mesh samples poorly, gives 8% of the conductivity.", "A separate calculation of its harmonic spectrum, by frozen waves, found no imaginary mode at its own wavevectors.", "The remaining notes are on the crystal's structure and ground state.", "Another structure of this formula, one from Alexandria in space group Pna2_1, lies 6 meV per atom below the crystal."]}, "run_times": {"this_property": ["Drawing of randomly displaced supercells: 1 s on 4 vCPUs (Intel Xeon).", "r²SCAN+rVV10 single point, 44 runs: from 7 s (32 atoms, 2×2×2 k-mesh) to 20 s (32 atoms, 3×3×3 k-mesh) on 16 vCPUs, summing to 8.0 min.", "r²SCAN+rVV10 single point, 88 runs: from 7 s (16 atoms, 2×2×2 k-mesh) to 30 s (28 atoms, 9 k-points) on 4 vCPUs (AMD EPYC), summing to 25 min.", "r²SCAN DFPT permittivity and Born charges with their ground state (4 atoms, 150 k-points, further k-points of its own for the field's response): 29 s on 4 vCPUs (AMD EPYC).", "phono3py and FourPhonon, phonon Boltzmann transport with three-phonon scattering and randomly sampled four-phonon processes, after a fit of force constants to given forces (4 atoms, 3,757 three-phonon q-points): 2.2 min on 16 vCPUs (Intel Xeon).", "Together these used 4.4 vCPU-hours."]}}